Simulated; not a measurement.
{"formula": "CaV2O6", "space_group": "C2/m", "property": "quasiparticle band gap", "method": {"name": "G₀W₀ from r²SCAN with the DFT code's correction for the incomplete basis, without phonons or spin–orbit coupling", "program": "The DFT code, with the basis correction from", "known_error": "In our tests on 28 compounds of Ti, V or Cr, G₀W₀ from r²SCAN with the basis correction and the self-energy's diagonal alone missed 9 measured band gaps by 0.3 eV on average (by 6% in the median) and by 0.9 at worst, and was too wide in 7 and too narrow in 2. It lay from 0.27 eV below to 2.61 eV above the 19 measured optical gaps, which excitons can lower, and differed from them by 32% in the median. Spin–orbit coupling was included in 24 of those tests."}, "notes": ["Excitons absorb light below this gap: by some tens of meV in a covalent semiconductor, by up to several tenths of an eV in an oxide, and by 1 to 4 eV where molecular ions or separate groups, such as NO₂⁻ or VO₄³⁻, hold them.", "Coordinates of k are in the reciprocal axes of the conventional cell."], "caution": "Some of these results are doubtful; see the notes after them.", "structure": {"cell": {"a": 10.114, "b": 3.636, "c": 7.132, "beta": 103.49}, "sites": [["Ca", "2a", 0, 0, 0], ["V", "4i", 0.2363, 0, 0.6712], ["O", "4i", 0.0903, 0, 0.7284], ["O", "4i", 0.246, 0, 0.3964], ["O", "4i", 0.3601, 0, 0.8739]], "relaxed_in": "r²SCAN", "starting_structure": "a calculated one from the Materials Project"}, "values": {"band_gap_eV": 4.88, "gap_type": "indirect, but nearly direct", "valence_top_at": "zone-boundary point k = (1, 0, 0)", "conduction_bottom_at": "zone-boundary point k = (0.5, 0.5, 0)", "least_direct_gap_eV": 4.97, "least_direct_gap_at": "zone-boundary point k = (1, 0, 0)", "numerical_error_eV": 0.25, "quasiparticle_weight_at_valence_top": 0.73, "quasiparticle_weight_at_conduction_bottom": 0.73, "gap_between_the_same_states_in_r²SCAN_eV": 3.2, "gap_between_the_same_states_with_bare_exchange_eV": 16.0}, "ground_state": {"method": "r²SCAN", "program": "dft", "energy_above_hull_meV_per_atom": 0, "band_gap_eV": 3.2, "magnetic_order": "none"}, "notes_on_the_results": {"notes": ["Other k-points, in another valley or along a flat band, lie so near an edge in energy that whether the gap is direct is too close to tell.", "On 48 k-points, with the screening and the empty bands cut off at 100 eV, G₀W₀'s gap is an unconverged 5.20 eV between the final edge states. Extrapolating the mesh, from 24 and 48 points, changes that by 0.00 eV. The DFT code's own correction for the incomplete basis, taken from two further runs on that finer mesh, one without it and one with it and with the program's own choice of bands and screening cutoff, changes it by −0.32 eV. The numerical error is about ±0.25 eV, mostly from the basis. The basis's share of that error isn't measured for this crystal, but is taken as 40% of the correction, and at least 0.25 eV.", "The compact d levels of V converge very slowly with the basis in GW, so where they form a band edge, the gap rests on the DFT code's correction for that basis, and may be off by a few tenths of an eV. Its accuracy isn't established for V, where the error may be larger.", "As is usual, this G₀W₀ takes only the self-energy's diagonal, and linearises the quasiparticle equation. The weights Z are from the runs without the basis correction.", "The DFT code gives the quasiparticle levels and their correction for the basis, and our own scripts extrapolate them in k-points and interpolate them onto a denser mesh of k-points.", "The remaining notes are on the crystal's structure and ground state.", "Only estimates put some other structures of this formula higher, so one may still be lower. They rest partly on a stored DFT result in the DFT code's r²SCAN, and partly on a structure that a learned potential relaxed, and DFT didn't."]}, "run_times": {"this_property": ["G₀W₀@r²SCAN quasiparticle energies with their ground state, 2 runs (9 atoms, 326 bands, 100 eV screening cutoff): 80 s (24 k-points) and 4.1 min (48 k-points) on 4 vCPUs (AMD EPYC).", "r²SCAN single point with band energies (9 atoms, 100 k-points, bands at 15 k-points): 9 s on 4 vCPUs (Intel Xeon).", "G₀W₀@r²SCAN quasiparticle energies without the basis correction, with their ground state (9 atoms, 48 k-points, 326 bands, 100 eV screening cutoff): 34 s on 4 vCPUs (Intel Xeon).", "G₀W₀@r²SCAN quasiparticle energies with the basis correction, with their ground state (9 atoms, 48 k-points, 230 bands, 101 eV screening cutoff): 36 s on 4 vCPUs (Intel Xeon).", "Together these used 27 vCPU-minutes."]}}